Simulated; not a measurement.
{"step": "AlH(Cp)* → Al(Cp)* + H*", "abbreviations": {"Cp": "cyclopentadienyl, C5H5"}, "face": "θ-CuAl₂(101)", "about": "Part of a network of reactions for the thermal atomic layer deposition of CuAl2 on itself. The slab was cut from the crystal at rev-vdW-DF2's lattice (a = 6.044, c = 4.870 Å), and is 6.3 Å thick, with its lowest 42% of atoms held and Al and Cu outermost. In rev-vdW-DF2 its surface energy is 20% above that of the lowest face that was tried, (001), at chemical potentials midway between those of the film's equilibria with its two neighbouring solids. In rev-vdW-DF2's tests of this slab with Cl, CO and an adatom, a finer k-mesh than the energies' moved an energy of adsorption by up to 0.03 eV (2.5%), a wider cell (where the site was the same) by 0.01 eV (1.1%), and more held layers by 0.11 eV (10.4%), where the percentages are of those energies' mean size. By rev-vdW-DF2's static energies this ending would take up more Al even at the film's Al-poor limit, so a lone fragment here binds to a face that would probably be partly covered. The film is taken to be this form of the crystal, though it may grow in another, or be amorphous.", "method": "Plane-wave PAW DFT in our DFT code. rev-vdW-DF2 made the structures and vibrations, from starts that learned potentials proposed, and r²SCAN+rVV10, optB88-vdW and RPBE are single points on those structures. optB88-vdW is close kin to rev-vdW-DF2, so their agreement shows little, and RPBE has no dispersion, so it binds large fragments too weakly. A star marks what is adsorbed. Each fragment is alone in its cell on a clean face, where a film that grows is crowded and rough. Energies are electronic, with no zero-point energy unless they say so. The slab is Al48Cu24, with its lowest 30 atoms held, in a cell of 1.41 nm² by 25 Å, with a dipole correction. Its k-mesh is 2×2 shifted for structures and 3×3 shifted for energies, which are extrapolated from a Gaussian smearing of 0.2 eV. Each energy had a search for lower electronic states. rev-vdW-DF2's also tested for a magnet, and the other methods have spin only where it found one. Wavenumbers are with the slab held still, so by the reduced mass the stretch of a bond to one of its atoms is too low, by up to about half where that atom is much the lighter. Reactants and products are each at their lowest found, and apart, from runs that aren't among those timed here. Atoms count as bonded within 1.22 times the sum of their covalent radii plus 0.1 Å, and hollows of different stacking aren't told apart.", "search": "The learned potential PET-MAD began 18 scans and 40 guesses with the bonds half made, and refined the lowest, which it also tried at 24 other places. Another learned potential climbed from 32 copies of the lowest tops. DFT tried 4 of the lowest paths, and a lower one may exist. Moves between sites and conformers are taken to be faster than the step. One calculator jumped between all these structures, which is the likely cause of any warning on its trajectory's energy.", "known_errors": ["Against 15 barriers of small molecules on Ru, Rh, Ir and NiAl, derived from measurements (three are those of functionals that match molecular beams, one of them RPBE), the mean absolute error was 0.41 eV (46% of the mean size) in rev-vdW-DF2, 0.50 (55%) in r²SCAN+rVV10, 0.35 (39%) in optB88-vdW and 0.16 (18%) in RPBE. On average rev-vdW-DF2 put the 7 from the gas 0.56 eV (77%) too low, the 5 splittings on the surface 0.29 eV (31%) too low and the 3 recombinations 0.28 eV (22%) too high. In rev-vdW-DF2, 29 differences between them of over 0.2 eV (0.87 on average) were 58% off, and 86% had the right sign. So rev-vdW-DF2 missed our pass mark (0.2 eV and 25%, with differences under 50% off and 85% right in sign). RPBE met it. Trends between faces are barely tested. No measured case had a halogen, a precursor or a large ligand, or was on Mo or a silicide.", "In all 26 whole reactions that were checked against tabulated enthalpies (of metal halides, carbonyls and RuO₄), all four methods put the way from the gaseous precursor to the film too far uphill, by a mean 1.6 to 1.9 eV a molecule (47% to 57% of the mean size). Their spread doesn't show this error, and how it's shared among the steps is unknown.", "A random 162 steps were searched again on PET-MAD alone, about three times as hard and from another seed. In rev-vdW-DF2 its top was over 0.1 eV lower (about 14% of a typical barrier) in 24, and that much higher in 11. Only 10 of the lower ones were converged saddles that lead to the products, and those were at most 0.5 eV lower.", "As a test of the program alone, VASP made r²SCAN+rVV10 single points on the same structures for 1099 steps of smaller fragments without spin. Its barriers differed from our DFT code's by a mean 0.004 eV (0.6% of their mean size), and by at most 0.03."], "outcome": "On the lowest proposed path DFT found no saddle, and its start relaxed straight to the products. The top is no stationary point: DFT relaxed it with its reacting coordinates held where PET-MAD's path was highest, and with springs on any other bond within the adsorbate that was about to part.", "top_above_the_reactants_eV": {"rev-vdW-DF2": 0.2, "r²SCAN+rVV10": 0.04, "optB88-vdW": 0.2, "RPBE": 0.23, "range": "0.19 eV, 113% of their mean size (0.16 eV without RPBE)"}, "reaction_energy_eV": {"rev-vdW-DF2": -0.19, "r²SCAN+rVV10": -0.28, "optB88-vdW": -0.12, "RPBE": -0.26, "range": "0.16 eV, 75% of their mean size (0.16 eV without RPBE)", "signs": "agree"}, "rates": {"about": "By transition-state theory, at kT/h over the highest in free energy of the top and the two sides, with no tunnelling, diffusion or count of equivalent paths. Where two fragments meet, a constant is per site, and is to be multiplied by both coverages. The adsorbate's atoms vibrate harmonically on a rigid slab, with imaginary modes and those under 50 cm⁻¹ raised to that, which understates the entropy of what is loosely bound.", "°C": [200, 300, 400], "forward": {"rev-vdW-DF2_zero_point_change_to_the_top_eV": -0.01, "rev-vdW-DF2_prefactor_over_the_top_at_300_°C_per_s": "5.1e+12", "log10_rate_constant_per_s": {"rev-vdW-DF2": [10.6, 11.0, 11.3], "r²SCAN+rVV10": [12.3, 12.4, 12.5], "optB88-vdW": [10.7, 11.0, 11.3], "RPBE": [10.4, 10.8, 11.1], "range": [1.9, 1.6, 1.4], "range_without_RPBE": [1.7, 1.4, 1.2]}}, "backward": {"rev-vdW-DF2_zero_point_change_to_the_top_eV": -0.01, "rev-vdW-DF2_prefactor_over_the_top_at_300_°C_per_s": "3.3e+12", "log10_rate_constant_per_s": {"rev-vdW-DF2": [8.5, 9.2, 9.7], "r²SCAN+rVV10": [9.2, 9.8, 10.2], "optB88-vdW": [9.2, 9.8, 10.2], "RPBE": [7.5, 8.4, 9.0], "range": [1.7, 1.4, 1.2], "range_without_RPBE": [0.7, 0.6, 0.5]}}}, "in_rev-vdW-DF2": {"apart": {"AlH(Cp)*": "Al to 1 Al and 1 Cu; H to 1 Al", "Al(Cp)*": "Al to 3 Al and 1 Cu", "H*": "H to 1 Al and 1 Cu"}, "along_the_path": {"top": {"eV_against_the_top_on_the_structures_mesh": 0.0, "parting_Al1–H12_Å": 2.42, "bonded": "Al to 2 Al and 1 Cu; H to 1 Al"}, "after": {"eV_against_the_top_on_the_structures_mesh": -0.35, "parting_Al1–H12_Å": 4.3, "bonded": "Al to 2 Al and 1 Cu; H to 1 Al and 1 Cu"}}, "at_the_top": {"bonds_to_the_slab_Å": {"Al1–Cu(s)": [2.31], "Al1–Al(s)": [2.96, 3.02], "H12–Al(s)": [1.63]}, "own_bonds_Å": {"Al1–C2": 2.22, "Al1–C4": 2.2, "C2–C4": 1.43, "Al1–C6": 2.22, "C4–C6": 1.43, "Al1–C8": 2.29, "C6–C8": 1.43, "Al1–C10": 2.28, "C2–C10": 1.43, "C8–C10": 1.42}, "bader_charge_e": 0.04, "bader_charges_e": {"Al1": 1.54, "C2": -0.24, "C4": -0.23, "C6": -0.25, "C8": -0.19, "C10": -0.2}, "work_function_eV": {"clean": 4.6, "with_it": 3.91}, "d_band_centre_of_the_bonded_atoms_when_clean_eV": -3.3, "largest_move_of_a_slab_atom_Å": 0.17, "wavenumbers_cm-1": "97i 38 39 49 86 137 229 255 299 419 466 592 594 796 797 820 838 841 883 892 1001 1003 1051 1055 1112 1245 1336 1339 1412 1419 1677 3127 3134 3140 3149 3158", "structure_Å": "Al1 0.00 0.00 1.74; C2 1.41 0.75 3.29; H3 2.44 0.98 3.04; C4 0.90 -0.52 3.68; H5 1.48 -1.44 3.78; C6 -0.51 -0.39 3.86; H7 -1.19 -1.19 4.14; C8 -0.86 0.97 3.62; H9 -1.87 1.38 3.64; C10 0.31 1.67 3.26; H11 0.37 2.71 2.95; H12 1.11 -2.13 1.44; Al(s) 1.13 1.25 -0.76; Cu(s) -0.94 -0.31 -0.35; Al(s) 0.68 -2.20 -0.13"}}, "notes": ["Another path has a saddle in rev-vdW-DF2, at +0.16 eV from this top."], "run_times": ["a search for a fragment's poses with the learned potential PET-MAD (84 atoms): 837 s on 16 vCPUs (Intel Xeon).", "a search for a step's saddles with the learned potential PET-MAD (84 atoms): 587 s on 16 vCPUs (AMD EPYC).", "rev-vdW-DF2 search for a saddle and its ends in our DFT code, with the learned potential PET-MAD choosing the steps, 2 runs (84 atoms): 579 to 1,790 s each on 16 vCPUs (Intel Xeon).", "rev-vdW-DF2 relaxation of a slab in our DFT code (72 atoms): 53 s on 16 vCPUs (Intel Xeon).", "rev-vdW-DF2 single point on a slab in our DFT code, with a search for lower electronic states, 3 runs (72 to 84 atoms): 18 to 295 s each on 16 vCPUs (AMD EPYC, Intel Xeon).", "r²SCAN+rVV10 single point on a slab in our DFT code, with a search for lower electronic states, 2 runs (72 to 84 atoms): 239 to 322 s each on 16 vCPUs (Intel Xeon).", "optB88-vdW single point on a slab in our DFT code, with a search for lower electronic states, 2 runs (72 to 84 atoms): 32 to 127 s each on 16 vCPUs (Intel Xeon).", "RPBE single point on a slab in our DFT code, with a search for lower electronic states, 2 runs (72 to 84 atoms): 27 to 55 s each on 16 vCPUs (AMD EPYC, Intel Xeon).", "searches for saddles and their ends with a learned potential, and not DFT (84 atoms): 17 s on one shared H100.", "rev-vdW-DF2 force constants of an adsorbate by finite differences in our DFT code, 2 runs (84 atoms): 499 to 568 s each on 16 vCPUs (AMD EPYC)."]}